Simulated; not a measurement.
{"formula": "Co3(SeO3)3·H2O", "space_group": "P-1", "property": "electric field gradients and quadrupole couplings", "method": {"name": "r²SCAN+U (U = 2.3 eV on Co)", "program": "dft", "known_error": "In our tests on 74 crystals, none a known magnet or with a U, 83 quadrupole couplings lay typically 10% from the measured ones, but small ones can be far off, and in four salts with nearly degenerate d orbitals Fe's Mössbauer splittings were mostly 1.6 to 3 times too large."}, "notes": ["The gradients are for atoms at rest. Vzz is the tensor's principal value of largest size. A coupling is the size of eQVzz/h, for the isotope's tabulated quadrupole moment Q (Stone, IAEA, INDC(NDS)-0833, 2021). A site's number counts its element's sites in the structure's order.", "The gradients are those of the magnetic state, whose order, uneven filling of the orbitals or slight distortion can give a site a gradient or an asymmetry that the structure's symmetry forbids. Where it makes a site's atoms differ, the largest is given. An NQR line leaves out the hyperfine field of that order, which would split it.", "Our tests had no ²H. Where water or a CH₃, NH₃ or NH₄ group turns, a measured coupling is an average, and can be far smaller.", "The remaining notes are on the crystal's structure and ground state.", "In our tests on oxides, the gap in r²SCAN with a U missed measured ones by 0.5 eV on average, and was about as often too wide as too narrow.", "r²SCAN+U can choose the wrong magnetic order, or give one to a crystal that really has none."], "caution": "Some of these results are doubtful; see the notes after them.", "values": {"sites": {"Co1": {"Vzz_1e21_V_per_m2": 9.2, "asymmetry": 0.99, "isotope": "59Co", "quadrupole_coupling_size_MHz": 93.4, "highest_NQR_line_MHz": 17.9}, "Co2": {"Vzz_1e21_V_per_m2": 8.51, "asymmetry": 0.94, "Vzz_axis": "at 61° to its shortest bond (to O)", "isotope": "59Co", "quadrupole_coupling_size_MHz": 86.4, "highest_NQR_line_MHz": 16.8}, "Co3": {"Vzz_1e21_V_per_m2": 9.45, "asymmetry": 0.61, "Vzz_axis": "at 71° to its shortest bond (to O)", "isotope": "59Co", "quadrupole_coupling_size_MHz": 96.0, "highest_NQR_line_MHz": 19.8}, "Co4": {"Vzz_1e21_V_per_m2": -8.65, "asymmetry": 0.78, "Vzz_axis": "at 82° to its shortest bond (to O)", "isotope": "59Co", "quadrupole_coupling_size_MHz": 87.9, "highest_NQR_line_MHz": 17.6}, "H1": {"Vzz_1e21_V_per_m2": 2.96, "asymmetry": 0.17, "isotope": "2H", "quadrupole_coupling_size_MHz": 0.204, "highest_NQR_line_MHz": 0.162}, "H2": {"Vzz_1e21_V_per_m2": 3.7, "asymmetry": 0.12, "isotope": "2H", "quadrupole_coupling_size_MHz": 0.256, "highest_NQR_line_MHz": 0.2}, "Se1": {"Vzz_1e21_V_per_m2": -35.4, "asymmetry": 0.09}, "Se2": {"Vzz_1e21_V_per_m2": -36.6, "asymmetry": 0.13}, "Se3": {"Vzz_1e21_V_per_m2": -36.1, "asymmetry": 0.12}, "O1": {"Vzz_1e21_V_per_m2": 13.8, "asymmetry": 0.08, "isotope": "17O", "quadrupole_coupling_size_MHz": 8.53, "highest_NQR_line_MHz": 2.55}, "O2": {"Vzz_1e21_V_per_m2": 14.0, "asymmetry": 0.42, "isotope": "17O", "quadrupole_coupling_size_MHz": 8.66, "highest_NQR_line_MHz": 2.52}, "O3": {"Vzz_1e21_V_per_m2": 13.3, "asymmetry": 0.25, "isotope": "17O", "quadrupole_coupling_size_MHz": 8.22, "highest_NQR_line_MHz": 2.44}, "O4": {"Vzz_1e21_V_per_m2": 14.1, "asymmetry": 0.42, "isotope": "17O", "quadrupole_coupling_size_MHz": 8.74, "highest_NQR_line_MHz": 2.54}, "O5": {"Vzz_1e21_V_per_m2": 14.1, "asymmetry": 0.13, "isotope": "17O", "quadrupole_coupling_size_MHz": 8.75, "highest_NQR_line_MHz": 2.61}, "O6": {"Vzz_1e21_V_per_m2": 13.7, "asymmetry": 0.07, "isotope": "17O", "quadrupole_coupling_size_MHz": 8.46, "highest_NQR_line_MHz": 2.54}, "O7": {"Vzz_1e21_V_per_m2": 13.6, "asymmetry": 0.37, "isotope": "17O", "quadrupole_coupling_size_MHz": 8.45, "highest_NQR_line_MHz": 2.47}, "O8": {"Vzz_1e21_V_per_m2": 13.1, "asymmetry": 0.39, "isotope": "17O", "quadrupole_coupling_size_MHz": 8.14, "highest_NQR_line_MHz": 2.37}, "O9": {"Vzz_1e21_V_per_m2": -13.9, "asymmetry": 0.65, "isotope": "17O", "quadrupole_coupling_size_MHz": 8.62, "highest_NQR_line_MHz": 2.42}, "O10": {"Vzz_1e21_V_per_m2": 13.8, "asymmetry": 0.32, "isotope": "17O", "quadrupole_coupling_size_MHz": 8.53, "highest_NQR_line_MHz": 2.51}}}, "structure": {"cell": {"a": 8.121, "b": 8.27, "c": 8.54, "alpha": 69.28, "beta": 62.95, "gamma": 67.54}, "sites": [["Co", "1a", 0, 0, 0], ["Co", "1h", 0.5, 0.5, 0.5], ["Co", "2i", 0.1538, 0.5368, 0.2978], ["Co", "2i", 0.2168, 0.3559, 0.8896], ["H", "2i", 0.4455, 0.3084, 0.0999], ["H", "2i", 0.4612, 0.6238, 0.814], ["Se", "2i", 0.0675, 0.7324, 0.7375], ["Se", "2i", 0.2966, 0.1694, 0.5629], ["Se", "2i", 0.3248, 0.8283, 0.2007], ["O", "2i", 0.0354, 0.4457, 0.1735], ["O", "2i", 0.0463, 0.195, 0.065], ["O", "2i", 0.0976, 0.3269, 0.5269], ["O", "2i", 0.1968, 0.7861, 0.1138], ["O", "2i", 0.2091, 0.0203, 0.7475], ["O", "2i", 0.2884, 0.6027, 0.7427], ["O", "2i", 0.3102, 0.6395, 0.3731], ["O", "2i", 0.3661, 0.2886, 0.6425], ["O", "2i", 0.4181, 0.3721, 0.1913], ["O", "2i", 0.4487, 0.2259, 0.9538]], "relaxed_in": "r²SCAN+U (U = 2.3 eV on Co)", "starting_structure": "a measured one from the Crystallography Open Database"}, "ground_state": {"method": "r²SCAN+U", "program": "dft", "energy_above_hull_meV_per_atom": 0, "magnetic_order": "antiferromagnetic"}, "notes_on_the_results": {"notes": ["By Löwdin's projections, Co1's d orbitals hold 7.20 electrons, and dxy + dx²−y² − (dxz + dyz)/2 − dz² is +0.37, with z along the axis of Vzz; Co3's d orbitals hold 7.21 electrons, and dxy + dx²−y² − (dxz + dyz)/2 − dz² is +0.29, with z along the axis of Vzz; Co4's d orbitals hold 7.22 electrons, and dxy + dx²−y² − (dxz + dyz)/2 − dz² is −0.30, with z along the axis of Vzz. These counts move charge from anions to cations, so they compare only between sites with like neighbours, and to about 0.03 electron. A positive imbalance makes Vzz more positive, but uneven p orbitals, which aren't counted, often outweigh it.", "Where the asymmetry is near 1, Vzz's sign and axis say little.", "The remaining notes are on the crystal's structure and ground state.", "The electrons with a U may settle in several states, and this is the lowest that a search found in this cell."]}, "run_times": {"this_property": ["r²SCAN+U single point with electric field gradients (72 atoms, 48 k-points, spin-polarised): 5.2 min on 16 vCPUs (AMD EPYC).", "r²SCAN+U single point (72 atoms, 48 k-points, spin-polarised): 7.2 min on 16 vCPUs (AMD EPYC).", "Together these used 3.3 vCPU-hours."]}}